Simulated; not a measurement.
{"formula": "Ba2AgP2", "space_group": "C2/m", "property": "Bader charges", "method": {"name": "r²SCAN+rVV10, with Bader's analysis of the density", "program": "our DFT code", "known_error": "In our tests on over 100 crystals, our DFT code's and VASP's mean charges of an element differed by 0.01 e in the median, and by about 0.3 e at most, in perchlorates, where our DFT code's match a calculation with all the electrons."}, "notes": ["Sites are numbered by element in the order of the structure's list, and are given only where an element's atoms differ by 0.05 e or more.", "A Bader charge is not an oxidation state: in a salt it's usually smaller, and in an alloy it also counts how the atoms share the space.", "Our own script averages the atoms' charges, and gives any maximum of the density on a bond between two like atoms of a non-metal or metalloid to those atoms."], "caution": "The crystal's structure or ground state is in some doubt; see the notes after the results.", "values": {"mean_charges_e": {"Ba": 1.29, "Ag": -0.17, "P": -1.21}, "charges_of_unlike_sites_e": {"P1": -0.87, "P2": -1.55}, "mean_basin_volumes_Å3": {"Ba": 27.3, "Ag": 22.9, "P": 30.1}}, "structure": {"cell": {"a": 11.709, "b": 4.44, "c": 11.238, "beta": 109.41}, "sites": [["Ba", "4i", 0.0872, 0, 0.408], ["Ba", "4i", 0.2995, 0, 0.8516], ["Ag", "4i", 0.426, 0, 0.1748], ["P", "4i", 0.0401, 0, 0.9216], ["P", "4i", 0.3446, 0, 0.3568]], "relaxed_in": "r²SCAN+rVV10", "starting_structure": "a calculated one from the Alexandria database"}, "ground_state": {"method": "r²SCAN+rVV10", "program": "our DFT code", "energy_above_hull_meV_per_atom": 50, "magnetic_order": "none"}, "notes_on_the_results": {"notes": ["The remaining notes are on the crystal's structure and ground state.", "In r²SCAN+rVV10, a gap as narrow as this crystal's is often half the real one, or less."]}, "run_times": {"this_property": ["Our DFT code, r²SCAN+rVV10 single point with Bader charges (10 atoms, 400 k-points): 16 s on 16 vCPUs (AMD EPYC)."]}}